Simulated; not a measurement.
{"formula": "NaBiH2F8", "space_group": "P-1", "property": "effective masses", "method": {"name": "r²SCAN+rVV10 without spin–orbit coupling or phonons, as the bare bands' conductivity masses, averaged over each edge's carriers at 300 K", "program": "The DFT code and BoltzTraP2 26.3.1", "known_error": "We have no test on bands as narrow as its holes', whose masses depend strongly on the functional, and whose real carriers often hop as small polarons, while in our tests the electrons' masses of 12 semiconductors were 8% off HSE06's."}, "notes": ["A carrier's mass is the harmonic mean over directions.", "The distance to the next band is the least at one k-point, among the states within 0.1 eV of the edge.", "Spin–orbit coupling on its heavy atoms can change the masses markedly.", "Values are capped at 50 mₑ. A heavier mass is only rough, and the interpolation's noise can make it far too light.", "Coordinates of k are in the reciprocal axes of the conventional cell.", "The remaining notes are on the crystal's structure and ground state.", "The gap of a halide in r²SCAN+rVV10 is typically 25 to 35% too narrow, by our tests."], "caution": "Some of these results are doubtful; see the notes after them.", "structure": {"cell": {"a": 4.7, "b": 4.797, "c": 6.949, "alpha": 86.31, "beta": 90.38, "gamma": 74.63}, "sites": [["Na", "1a", 0, 0, 0], ["Bi", "1b", 0, 0, 0.5], ["H", "2i", 0.3011, 0.4271, 0.8459], ["F", "2i", 0.2249, 0.7824, 0.2877], ["F", "2i", 0.2294, 0.7485, 0.7278], ["F", "2i", 0.2671, 0.2565, 0.5051], ["F", "2i", 0.303, 0.2944, 0.9531]], "relaxed_in": "r²SCAN+rVV10", "starting_structure": "a calculated one from the Alexandria database"}, "values": {"electron_mass_mₑ": 1.6, "electron_masses_by_direction_mₑ": {"along c": 2.2, "across that direction": 1.4}, "electron_density_of_states_mass_mₑ": 1.5, "effective_density_of_conduction_states_at_300_K_per_cm3": 4.5e+19, "conduction_bottom_at": "Γ", "distance_to_the_next_conduction_band_eV": "over 5", "hole_mass_mₑ": 10, "hole_masses_by_direction_mₑ": {"at 10° from [1−10]": 5.0, "at 9° from [110]": 13, "at 5° from the normal to the ab plane": "over 50"}, "hole_density_of_states_mass_mₑ": 17, "effective_density_of_valence_states_at_300_K_per_cm3": 1.7e+21, "valence_top_at": "zone-boundary point k = (0.5, 0.5, 0)", "distance_to_the_next_valence_band_eV": 0.0}, "ground_state": {"method": "r²SCAN+rVV10", "program": "dft", "energy_above_hull_meV_per_atom": 38, "magnetic_order": "none"}, "notes_on_the_results": {"notes": ["Electrons, whose edge lies at Γ: 2.16 mₑ along c and 1.38 across that direction, with a harmonic mean of 1.57. Their density-of-states mass, with all bands and valleys, is 1.48 mₑ. At the edge's own wavevector, the next band lies 6.27 eV higher. Among the states within 0.1 eV of the edge, that vertical distance falls to about 5.82 eV.", "Holes, whose edge lies at the zone-boundary point k = (0.5, 0.5, 0): 4.98 mₑ at 10° from [1−10], 12.8 at 9° from [110] and 62 at 5° from the normal to the ab plane, with a harmonic mean of 10.2. Their density-of-states mass, with all bands and valleys, is 16.8 mₑ. At the edge's own wavevector, the next band lies 0.06 eV lower. Among the states within 0.1 eV of the edge, that vertical distance falls to zero.", "HSE06 puts the valence top at zone-boundary point k = (0, 0, 0.5), so the holes' masses may differ from these."]}, "run_times": {"this_property": ["r²SCAN+rVV10 single point with band energies, 5 runs (12 atoms, 64 k-points): from 4 s (bands at 263 k-points) to 6 s (bands at 320 k-points) on 16 vCPUs (AMD EPYC), summing to 25 s.", "r²SCAN+rVV10 single point with band energies (12 atoms, 64 k-points, bands at 1 k-point): 6 s on 4 vCPUs (AMD EPYC).", "BoltzTraP2, band interpolation and Boltzmann transport (12 atoms, 9 bands, 697 irreducible k-points): 14 s on 4 vCPUs (AMD EPYC).", "Together these used 8.0 vCPU-minutes."]}}